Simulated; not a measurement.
{"formula": "Sc2HfIr3", "space_group": "Cmmm", "property": "orbital make-up of the electronic states", "method": {"name": "r²SCAN, with Löwdin's projections of the states", "program": "our DFT code", "known_error": "In our tests on 61 crystals, our DFT code and VASP agreed within 0.05 eV on a centre and 1 point on a share nine times in ten, but another choice of orbitals often changes a share by 10 to 60% of itself, and typically moves a centre by 0.1 eV, or by 0.3 for an early metal's d and 0.7 for a metal's p."}, "notes": ["Our DFT code projects the states on free atoms' orbitals, made orthogonal by Löwdin's method, and our own script averages over energy, so counts and shares are approximate.", "A shell's centre is the mean energy of the middle 80% of its filled states, over all its element's atoms, and its marks are the means around their 10% and 90% points. Its count includes its share of the bonds, so a formally empty shell has one too.", "Energies are from the Fermi level, and states are counted down to −12 eV, or −17 for Sc 3d and Hf 5d. A shell may have gaps between its marks, so its centre is a mean and needn't be a level. Weight in a distant band can pull a mark far out, and the centre too.", "Densities of states are of both spins, and are converged to about 5%, except beside narrow peaks and in dips. Those at the Fermi level are averaged over about 0.1 eV, so beside a steep edge they take in its tail.", "The rest of the states lies in shells that aren't named, such as most elements' outer s, or in no orbital, as between the atoms. Most metals' empty p shells aren't projected on, so their neighbours' counts and shares take in part of that weight.", "The d shell of Sc is wide enough to take in part of the neighbours' states, so its weight in the filled states and at the Fermi level can be too high.", "These states are calculated without spin–orbit coupling, which would split Hf 5d and Ir 5d."], "values": {"filled_shells": {"Sc 3d": {"electrons_per_atom": 1.8, "centre_eV": -3.22, "lower_mark_eV": -5.3, "upper_mark_eV": -1.1}, "Hf 5d": {"electrons_per_atom": 2.9, "centre_eV": -3.77, "lower_mark_eV": -5.6, "upper_mark_eV": -1.4}, "Ir 5d": {"electrons_per_atom": 8.0, "centre_eV": -3.41, "lower_mark_eV": -5.0, "upper_mark_eV": -1.9}}, "states_at_the_fermi_level_per_eV_per_atom": 0.3, "mean_states_per_eV_per_atom_in_ranges_from_the_fermi_level": {"−1.5 to 0 eV": 0.3, "−0.3 to 0 eV": 0.26, "0 to 0.3 eV": 0.39, "0 to 1.5 eV": 0.89}, "shares_at_the_fermi_level_percent": {"Ir 5d": 37, "Sc 3d": 26, "Hf 5d": 14, "the rest": 23}, "states_at_the_fermi_level_per_eV_per_atom_of_its_element": {"Sc 3d": 0.24, "Hf 5d": 0.25, "Ir 5d": 0.22}}, "structure": {"cell": {"a": 4.439, "b": 13.298, "c": 3.434}, "sites": [["Sc", "4i", 0, 0.3314, 0], ["Hf", "2a", 0, 0, 0], ["Ir", "2c", 0.5, 0, 0.5], ["Ir", "4j", 0, 0.1644, 0.5]], "relaxed_in": "r²SCAN", "starting_structure": "a calculated one from the Alexandria database"}, "ground_state": {"method": "r²SCAN", "program": "our DFT code", "energy_above_hull_meV_per_atom": 11, "magnetic_order": "none"}, "notes_on_the_results": {"notes": ["Within 1.5 eV of the Fermi level the density of states, per eV and atom and averaged over about 0.1 eV, is highest (1.32) at +1.40 eV. Within 1.5 eV of the Fermi level it is lowest (0.20) at −0.95 eV."]}, "run_times": {"this_property": ["Our DFT code, r²SCAN single point with density of states (6 atoms, 810 k-points, 4,864-point k-mesh for the density of states): 33 s on 16 vCPUs (AMD EPYC)."]}}